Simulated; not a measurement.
{"formula": "Ca6PuO8", "space_group": "Fm-3m", "property": "magnetic ground state among collinear orders", "method": {"name": "r²SCAN", "program": "dft", "known_error": "On compounds of Ce, Yb and the actinides in our tests, it told rightly whether a magnet has a net moment or is an antiferromagnet in 29 of 41, and gave moments to 30 of 43 that have no magnetic order."}, "notes": ["The moments are spins alone, and a site's is that within a sphere whose radius is about 0.4 of its atom's shortest bond.", "A label such as O2 counts that element's sites, in the structure's order.", "The values with spin–orbit coupling rest on a further run, with no atom moved and the spins started along c. All the others leave it out. A small change in an actinide's spin doesn't show that the coupling matters little.", "A partly filled 5f shell has several states in r²SCAN, and a calculation can end in one that is up to 0.1 eV per atom above the lowest, with another gap and another ranking of the magnetic orders.", "The moments on plutonium are the spins alone, without the orbital moment, which opposes the spin and is usually as large or larger. The real moments on plutonium, and their order, may be quite different, or they may vanish.", "r²SCAN puts the filled 5f levels of plutonium too high and the empty ones too low, so the real gap may be much wider than r²SCAN's, as it was by 1.5 to 2 eV in our tests of three dioxides.", "With spin–orbit coupling a gap in r²SCAN is usually too narrow, so it needn't be nearer the real one than the gap without."], "caution": "Some of these results are doubtful; see the notes after them.", "values": {"magnetic_order": "ferromagnetic", "kind_of_order_is_decided_in_this_method": false, "net_moment_μB_per_formula_unit": 4.0, "magnetisation_T": 0.21, "site_moments_μB": {"Pu": 3.57, "O2": -0.04}, "with_spin_orbit": {"sizes_of_spin_moments_μB": {"Pu": 3.4}, "net_spin_moment_μB_per_formula_unit": 3.86}, "without_it_on_the_same_k_points": {"sizes_of_spin_moments_μB": {"Pu": 3.57}, "net_spin_moment_μB_per_formula_unit": 4.0}, "list_of_orders": [{"order": "spins opposed in 2/3 of the Pu–Pu pairs at 6.82 Å", "energy_meV_per_magnetic_atom": -0.3}, {"order": "spins opposed in half of the Pu–Pu pairs at 6.82 Å", "energy_meV_per_magnetic_atom": -0.3}, {"order": "parallel spins", "energy_meV_per_magnetic_atom": 0}]}, "structure": {"cell": {"a": 9.648}, "sites": [["Ca", "24d", 0, 0.25, 0.25], ["Pu", "4a", 0, 0, 0], ["O", "8c", 0.25, 0.25, 0.25], ["O", "24e", 0.2286, 0, 0]], "relaxed_in": "r²SCAN", "starting_structure": "a calculated one from the Alexandria database"}, "ground_state": {"method": "r²SCAN", "program": "dft", "energy_above_hull_meV_per_atom": 76}, "notes_on_the_results": {"notes": ["By their coarse meshes of k-points, the list's energies can be several meV off.", "The lowest orders that were compared lie within 1 meV per magnetic atom of each other, so in this method the crystal would order only below about 10 K, if at all, unless other pairs of spins couple more strongly.", "The magnetic order is undecided, since the lowest states are too close to rank with confidence. One of them has opposed spins and no net moment, and the values are for another.", "This is the lowest state found from three collinear starts. The list's distances and energies, per Pu, are from rougher runs with fewer k-points, on the structure relaxed from parallel spins. With the full k-points, and relaxed only where that promised a gain, the best other state lies within 0.1 meV per Pu of it. The gap depends on the order: in r²SCAN and on the same k-points, another state, with opposed spins and no net moment, has a gap that is 0.15 eV wider."]}}